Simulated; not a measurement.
{"formula": "NpS2Cl2", "space_group": "C2/m", "property": "Bader charges", "method": {"name": "r²SCAN+rVV10, with Bader's analysis of the density", "program": "our DFT code", "known_error": "In our tests on over 100 crystals, our DFT code's and VASP's mean charges of an element differed by 0.01 e in the median, and by about 0.3 e at most, in perchlorates, where our DFT code's match a calculation with all the electrons."}, "notes": ["A Bader charge is not an oxidation state: in a salt it's usually smaller, and in an alloy it also counts how the atoms share the space.", "Our own script averages the atoms' charges, and gives any maximum of the density on a bond between two like atoms of a non-metal or metalloid to those atoms.", "The values leave out spin–orbit coupling.", "The remaining notes are on the crystal's structure and ground state.", "A partly filled 5f shell has several states in r²SCAN, and a calculation can end in one that is up to 0.1 eV per atom above the lowest, with another gap and another ranking of the magnetic orders.", "The ground state's moments on neptunium are the spins alone, without the orbital moments that spin–orbit coupling brings. The real moments on neptunium, and their order, may be quite different, or they may vanish.", "r²SCAN puts the filled 5f levels of neptunium too high and the empty ones too low, so the real gap may be much wider than r²SCAN's, as it was by 1.5 to 2 eV in our tests of three dioxides.", "r²SCAN+rVV10 can choose the wrong magnetic order, or give one to a crystal that really has none."], "caution": "The crystal's structure or ground state is in some doubt; see the notes after the results.", "values": {"mean_charges_e": {"Np": 2.12, "S": -0.41, "Cl": -0.65}, "mean_basin_volumes_Å3": {"Np": 18.2, "S": 27.0, "Cl": 29.3}}, "structure": {"cell": {"a": 6.743, "b": 12.81, "c": 6.656, "beta": 113.45}, "sites": [["Np", "4g", 0, 0.1473, 0], ["S", "4i", 0.1297, 0, 0.3303], ["S", "4i", 0.3264, 0, 0.1623], ["Cl", "8j", 0.2351, 0.2002, 0.7565]], "relaxed_in": "r²SCAN+rVV10", "starting_structure": "a calculated one from the Alexandria database"}, "ground_state": {"method": "r²SCAN+rVV10", "program": "our DFT code", "energy_above_hull_meV_per_atom": 58, "magnetic_order": "antiferromagnetic"}, "notes_on_the_results": {"notes": ["The remaining notes are on the crystal's structure and ground state.", "In its magnetic order, a distortion strains the crystal by up to 0.2% and shifts atoms by up to 0.04 Å, which is averaged out in the structure that is given."]}, "run_times": {"this_property": ["Our DFT code, r²SCAN+rVV10 single point with Bader charges (20 atoms, 96 k-points, spin-polarised): 2.9 min on 16 vCPUs (AMD EPYC)."]}}